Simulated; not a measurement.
{"series": "Ions by the loss of Cl from MoOₙClBr, in the gas", "what_changes": "the number of O ligands, n", "about": "These values are gathered from the members' own records, and the series may have further members that aren't given here. A pair of members is compared in the methods that have both. The methods disagree on it if two put it in opposite orders, each by more than any stated margin, and it's otherwise too close to tell if one is within that margin. Signs are counted likewise. A percentage is null where the mean size is within the margin. Agreement between methods doesn't show that they're right.", "quantities": [{"quantity": "the threshold at 0 K of dissociative attachment, with the electron on what is lost, in eV", "methods_and_checks": ["A threshold is the least energy that an electron has to bring for the parts at rest, with no barrier or resonance calculated, and a negative one means that the step gives out energy. Single points in PySCF, in a triple-zeta basis with diffuse functions (quadruple zeta for CCSD(T)), on ωB97X-D3(BJ) structures, with a shared spin–orbit shift and, unless the value is vertical, zero-point energy. A member may never have been made. Each ion has the lowest form that any start reached. Other isomers weren't searched for, and may lie lower. Thresholds of attachment aren't checked against measurements."], "members": [{"member": "e⁻ + MoClBr → MoBr + Cl⁻", "ωB97M-V": 0.31, "PBE0-D3(BJ)": 0.34, "r²SCAN-D4": 0.37, "B2GP-PLYP-D3(BJ)": 0.41, "CCSD(T)": 0.36}, {"member": "e⁻ + MoOClBr → MoOBr + Cl⁻", "ωB97M-V": 0.83, "PBE0-D3(BJ)": 0.87, "r²SCAN-D4": 0.89, "B2GP-PLYP-D3(BJ)": 0.96, "CCSD(T)": 0.84}, {"member": "e⁻ + MoO2ClBr → MoO2Br + Cl⁻", "ωB97M-V": 0.52, "PBE0-D3(BJ)": 0.69, "r²SCAN-D4": 0.81, "B2GP-PLYP-D3(BJ)": 0.86, "CCSD(T)": 0.67}], "agreement": {"margin": 0.05, "all methods": {"on_each_member's_sign": {"agree": 3, "disagree": 0}, "on_each_pair's_order": {"agree": 3, "disagree": 0}}, "PBE0-D3(BJ) against ωB97M-V": {"on_each_member's_sign": {"agree": 3, "disagree": 0}, "on_each_pair's_order": {"agree": 3, "disagree": 0}, "mean_difference": 0.08, "mean_absolute_difference_as_percent_of_the_mean_size": 14.5, "mean_absolute_difference_in_changes_between_members_as_percent_of_their_mean_size": 26.9}, "r²SCAN-D4 against ωB97M-V": {"on_each_member's_sign": {"agree": 3, "disagree": 0}, "on_each_pair's_order": {"agree": 3, "disagree": 0}, "mean_difference": 0.137, "mean_absolute_difference_as_percent_of_the_mean_size": 24.7, "mean_absolute_difference_in_changes_between_members_as_percent_of_their_mean_size": 44.2}, "B2GP-PLYP-D3(BJ) against ωB97M-V": {"on_each_member's_sign": {"agree": 3, "disagree": 0}, "on_each_pair's_order": {"agree": 3, "disagree": 0}, "mean_difference": 0.19, "mean_absolute_difference_as_percent_of_the_mean_size": 34.3, "mean_absolute_difference_in_changes_between_members_as_percent_of_their_mean_size": 46.2}, "CCSD(T) against ωB97M-V": {"on_each_member's_sign": {"agree": 3, "disagree": 0}, "on_each_pair's_order": {"agree": 3, "disagree": 0}, "mean_difference": 0.07, "mean_absolute_difference_as_percent_of_the_mean_size": 12.7, "mean_absolute_difference_in_changes_between_members_as_percent_of_their_mean_size": 26.9}}}, {"quantity": "the threshold at 0 K of dissociative ionisation, in eV", "methods_and_checks": ["A threshold is the least energy that an electron has to bring for the parts at rest, with no barrier or resonance calculated, and a negative one means that the step gives out energy. Single points in PySCF, in a triple-zeta basis with diffuse functions (quadruple zeta for CCSD(T)), on ωB97X-D3(BJ) structures, with a shared spin–orbit shift and, unless the value is vertical, zero-point energy. A member may never have been made. Each ion has the lowest form that any start reached. Other isomers weren't searched for, and may lie lower. The check that follows covers only the members that are marked as within it. On 16 measured thresholds of dissociative ionisation (of halomethanes, three hydrides and three carbonyls), ωB97M-V is off by a mean of 0.25 eV (2.1%), which passes the limit of 3% that was set beforehand, as do its trends."], "members": [{"member": "e⁻ + MoClBr → MoBr⁺ + Cl + 2 e⁻", "ωB97M-V": 11.85, "PBE0-D3(BJ)": 11.95, "r²SCAN-D4": 12.18, "B2GP-PLYP-D3(BJ)": 11.9, "CCSD(T)": 11.98}, {"member": "e⁻ + MoOClBr → MoOBr⁺ + Cl + 2 e⁻", "ωB97M-V": 12.58, "PBE0-D3(BJ)": 12.6, "r²SCAN-D4": 12.7, "B2GP-PLYP-D3(BJ)": 12.54, "CCSD(T)": 12.59}, {"member": "e⁻ + MoO2ClBr → MoO2Br⁺ + Cl + 2 e⁻", "ωB97M-V": 13.42, "PBE0-D3(BJ)": 13.41, "r²SCAN-D4": 13.46, "B2GP-PLYP-D3(BJ)": 13.28, "CCSD(T)": 13.35}], "agreement": {"margin": 0.05, "all methods": {"on_each_member's_sign": {"agree": 3, "disagree": 0}, "on_each_pair's_order": {"agree": 3, "disagree": 0}}, "PBE0-D3(BJ) against ωB97M-V": {"on_each_member's_sign": {"agree": 3, "disagree": 0}, "on_each_pair's_order": {"agree": 3, "disagree": 0}, "mean_difference": 0.0367, "mean_absolute_difference_as_percent_of_the_mean_size": 0.3, "mean_absolute_difference_in_changes_between_members_as_percent_of_their_mean_size": 7.0}, "r²SCAN-D4 against ωB97M-V": {"on_each_member's_sign": {"agree": 3, "disagree": 0}, "on_each_pair's_order": {"agree": 3, "disagree": 0}, "mean_difference": 0.163, "mean_absolute_difference_as_percent_of_the_mean_size": 1.3, "mean_absolute_difference_in_changes_between_members_as_percent_of_their_mean_size": 18.5}, "B2GP-PLYP-D3(BJ) against ωB97M-V": {"on_each_member's_sign": {"agree": 3, "disagree": 0}, "on_each_pair's_order": {"agree": 3, "disagree": 0}, "mean_difference": -0.0433, "mean_absolute_difference_as_percent_of_the_mean_size": 0.6, "mean_absolute_difference_in_changes_between_members_as_percent_of_their_mean_size": 12.1}, "CCSD(T) against ωB97M-V": {"on_each_member's_sign": {"agree": 3, "disagree": 0}, "on_each_pair's_order": {"agree": 3, "disagree": 0}, "mean_difference": 0.0233, "mean_absolute_difference_as_percent_of_the_mean_size": 0.6, "mean_absolute_difference_in_changes_between_members_as_percent_of_their_mean_size": 12.7}}}, {"quantity": "the threshold at 0 K of dissociative attachment, with the electron on what remains, in eV", "methods_and_checks": ["A threshold is the least energy that an electron has to bring for the parts at rest, with no barrier or resonance calculated, and a negative one means that the step gives out energy. Single points in PySCF, in a triple-zeta basis with diffuse functions (quadruple zeta for CCSD(T)), on ωB97X-D3(BJ) structures, with a shared spin–orbit shift and, unless the value is vertical, zero-point energy. A member may never have been made. Each ion has the lowest form that any start reached. Other isomers weren't searched for, and may lie lower. Thresholds of attachment aren't checked against measurements."], "members": [{"member": "e⁻ + MoClBr → MoBr⁻ + Cl", "ωB97M-V": 2.66, "PBE0-D3(BJ)": 2.6, "r²SCAN-D4": 2.64, "B2GP-PLYP-D3(BJ)": 2.72, "CCSD(T)": 2.52}, {"member": "e⁻ + MoOClBr → MoOBr⁻ + Cl", "note": "The methods disagree on the spin of MoOBr⁻: the quintet is lower in PBE0-D3(BJ) and r²SCAN-D4, by up to 0.18 eV. The relaxed MoOBr⁻ is taken as the triplet in every method.", "ωB97M-V": 2.86, "PBE0-D3(BJ)": 3.06, "r²SCAN-D4": 3.16, "B2GP-PLYP-D3(BJ)": 2.97, "CCSD(T)": 2.82}, {"member": "e⁻ + MoO2ClBr → MoO2Br⁻ + Cl", "note": "The singlet of MoO2Br⁻ lies too close to its triplet to be sure of its spin.", "ωB97M-V": 1.44, "PBE0-D3(BJ)": 1.66, "r²SCAN-D4": 1.98, "B2GP-PLYP-D3(BJ)": 2.02, "CCSD(T)": 1.7}], "agreement": {"margin": 0.05, "all methods": {"on_each_member's_sign": {"agree": 3, "disagree": 0}, "on_each_pair's_order": {"agree": 3, "disagree": 0}}, "PBE0-D3(BJ) against ωB97M-V": {"on_each_member's_sign": {"agree": 3, "disagree": 0}, "on_each_pair's_order": {"agree": 3, "disagree": 0}, "mean_difference": 0.12, "mean_absolute_difference_as_percent_of_the_mean_size": 6.9, "mean_absolute_difference_in_changes_between_members_as_percent_of_their_mean_size": 19.7}, "r²SCAN-D4 against ωB97M-V": {"on_each_member's_sign": {"agree": 3, "disagree": 0}, "on_each_pair's_order": {"agree": 3, "disagree": 0}, "mean_difference": 0.273, "mean_absolute_difference_as_percent_of_the_mean_size": 12.4, "mean_absolute_difference_in_changes_between_members_as_percent_of_their_mean_size": 39.4}, "B2GP-PLYP-D3(BJ) against ωB97M-V": {"on_each_member's_sign": {"agree": 3, "disagree": 0}, "on_each_pair's_order": {"agree": 3, "disagree": 0}, "mean_difference": 0.25, "mean_absolute_difference_as_percent_of_the_mean_size": 10.8, "mean_absolute_difference_in_changes_between_members_as_percent_of_their_mean_size": 36.6}, "CCSD(T) against ωB97M-V": {"on_each_member's_sign": {"agree": 3, "disagree": 0}, "on_each_pair's_order": {"agree": 3, "disagree": 0}, "mean_difference": 0.0267, "mean_absolute_difference_as_percent_of_the_mean_size": 6.3, "mean_absolute_difference_in_changes_between_members_as_percent_of_their_mean_size": 28.2}}}]}